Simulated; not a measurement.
{"formula": "SiAs4Te7", "space_group": "P-3m1", "property": "band gap", "method": {"name": "HSE06, without phonons or spin–orbit coupling, but for the values that name the coupling", "program": "dft"}, "notes": ["HSE06's band edges were sought on its k-mesh, at points where the ground state's bands lie at or near their edges, and where its own levels pointed to a narrower gap. So a place that symmetry doesn't fix is usually taken from those bands, and is only rough.", "The change that spin–orbit coupling makes to the gap is from HSE06 made self-consistent with it.", "The gap with the coupling is the one to compare with measurement.", "In our tests on 16 gaps under 4 eV, HSE06 with the coupling was 0.2 eV narrower than measured on average, and it can be 1 eV narrower in an ionic crystal.", "Coordinates of k are in the reciprocal axes of the conventional cell."], "caution": "Some of these results are doubtful; see the notes after them.", "values": {"band_gap_eV": 0.33, "gap_type": "indirect", "valence_top_at": "near k = (0, 0.13, 0.33)", "conduction_bottom_at": "near k = (0.07, 0, 0.31)", "least_direct_gap_eV": 0.37, "least_direct_gap_at": "near k = (0.05, 0.08, 0.13)", "band_gap_with_spin_orbit_eV": 0.16, "least_direct_gap_with_spin_orbit_eV": 0.32}, "structure": {"cell": {"a": 4.054, "c": 23.081}, "sites": [["Si", "1a", 0, 0, 0], ["As", "2d", "1/3", "2/3", 0.1527], ["As", "2d", "1/3", "2/3", 0.4203], ["Te", "1b", 0, 0, 0.5], ["Te", "2c", 0, 0, 0.2212], ["Te", "2d", "1/3", "2/3", 0.6486], ["Te", "2d", "1/3", "2/3", 0.9291]], "relaxed_in": "r²SCAN+rVV10", "starting_structure": "a calculated one from the Alexandria database"}, "ground_state": {"method": "r²SCAN+rVV10", "program": "dft", "energy_above_hull_meV_per_atom": 73, "band_gap_eV": 0.17, "band_gap_with_spin_orbit_eV": 0.0, "magnetic_order": "none"}, "notes_on_the_results": {"notes": ["At their nearest, the two edges' k-points lie 0.15 Å⁻¹ apart.", "In so narrow a gap the coupling may have inverted the bands, which this calculation doesn't check."], "on_the_method": {"known_error": "In our tests on 27 semiconductors to which it gave under 1 eV, HSE06 missed the measured gap by 0.2 eV on average."}}, "run_times": {"this_property": ["HSE06 single point with band energies, 14 runs (12 atoms): from 36 s (27 k-points, bands at 21 k-points) to 2.1 min (98 k-points, bands at 8 k-points) on 16 vCPUs (AMD EPYC), summing to 15 min.", "HSE06+SOC single point with band energies, 4 runs (12 atoms, 36 k-points, bands at 4 k-points): 3.1 to 3.2 min each on 32 vCPUs (AMD EPYC), summing to 13 min.", "Together these used 11 vCPU-hours."]}}